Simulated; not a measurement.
{"formula": "Y7Cu2Te2", "space_group": "Imm2", "property": "relaxed structure and formation energy", "method": {"name": "r²SCAN", "program": "dft", "known_error": "On alloys and other crystals with few anions or none in our tests, it missed measured formation enthalpies by 0.05 eV per atom and volumes by 1.5% on average. Its competing phases and elements may have used any of our builds. Put on one zero, their energies agreed within 0.13 meV per atom in nine of ten, but about one magnetic run in fifty ended in another state."}, "notes": ["A learned potential took the relaxation's first steps, and DFT finished it. No distortion of lower symmetry was looked for, except any that an order of spins or orbitals brings, so the crystal may be unstable against one.", "The values with spin–orbit coupling rest on a further run, with no atom moved and the spins started along c. All the others leave it out.", "The hull is built from a list of measured and predicted phases of these elements, in the same method. Most of those were relaxed by a learned potential and then loosely by DFT, which in a few left the potential's cell as it was.", "In our tests the cohesive energies of 22 transition metals missed by 0.4 eV per atom on average, and a compound carries its elements' errors in proportion.", "The states at the Fermi level are averaged over about 0.1 eV.", "A label such as Y1 counts that element's sites, in the structure's order.", "The formation energy is relative to hcp Y (ferromagnetic in r²SCAN, unlike the real metal; the moments lower that metal by about 40 meV per Y atom), fcc Cu and trigonal Te.", "Our list of phases has no other structure of this formula, so none was compared."], "caution": "Some of these results are doubtful; see the notes after them.", "structure": {"cell": {"a": 3.96, "b": 15.581, "c": 9.731}, "sites": [["Y", "2a", 0, 0, 0], ["Y", "4d", 0, 0.1271, 0.4163], ["Y", "4d", 0, 0.3135, 0.6163], ["Y", "4d", 0, 0.3563, 0.2631], ["Cu", "4d", 0, 0.2394, 0.9222], ["Te", "2a", 0, 0, 0.6651], ["Te", "2b", 0, 0.5, 0.7603]], "relaxed_in": "r²SCAN", "before_relaxation": {"source": "a calculated one, made by putting other elements into a structure from the Materials Project or the Crystallography Open Database and relaxing it with the learned potential PET-OMat", "space_group": "Imm2", "cell": {"a": 3.981, "b": 15.528, "c": 9.646}, "sites": [["Y", "2a", 0, 0, 0], ["Y", "4d", 0, 0.1272, 0.4136], ["Y", "4d", 0, 0.3149, 0.6157], ["Y", "4d", 0, 0.3564, 0.2598], ["Cu", "4d", 0, 0.2384, 0.9235], ["Te", "2a", 0, 0, 0.6636], ["Te", "2b", 0, 0.5, 0.7604]]}}, "values": {"formation_energy_eV_per_atom": -0.674, "energy_above_hull_meV_per_atom": 0, "cohesive_energy_eV_per_atom": 4.42, "band_gap_eV": 0.0, "states_at_fermi_level_per_eV_per_atom": 0.64, "unenhanced_sommerfeld_coefficient_mJ_per_K2_per_mol_of_atoms": 1.5, "density_g_per_cm3": 5.56, "volume_Å3_per_atom": 27.29, "magnetic_order": "antiferromagnetic", "kind_of_order_is_decided_in_this_method": false, "net_moment_μB_per_formula_unit": 0.0, "formation_energy_with_spin_orbit_eV_per_atom": -0.67, "band_gap_with_spin_orbit_eV": 0.0, "states_at_fermi_level_with_spin_orbit_per_eV_per_atom": 0.64, "dimensions_of_bonding": 3, "is_polar": true, "nearest_neighbours_Å": {"Y–Cu": 2.86, "Y–Te": 3.13}, "neighbours": {"Y1": "3 Te (2 at 3.22 and 1 at 3.26 Å), 10 Y (4 at 3.69, 4 at 3.77 and 2 at 3.96 Å) and 2 Cu at 3.81 Å", "Y2": "2 Cu at 2.87 Å, 3 Te (1 at 3.13 and 2 at 3.19 Å) and 3 Y (1 at 3.50 and 2 at 3.65 Å)", "Y3": "3 Cu (2 at 2.86 and 1 at 3.19 Å), 1 Te at 3.23 Å and 8 Y at 3.50 to 3.69 Å", "Y4": "3 Cu (2 at 2.92 and 1 at 3.78 Å), 2 Te at 3.14 Å and 10 Y at 3.50 to 3.96 Å", "Cu": "9 Y (7 at 2.86 to 3.19 and 2 at 3.78 to 3.81 Å)", "Te1": "7 Y (2 at 3.13, 4 at 3.14 and 1 at 3.26 Å)", "Te2": "8 Y (4 at 3.19, 2 at 3.22 and 2 at 3.23 Å)"}, "shortest_distances_of_other_pairs_Å": {"Cu–Cu": 3.96}, "lowest_mixture_of_other_formulas": [{"formula": "Y6CuTe5", "space_group": "C2/m", "share_of_atoms": 0.436, "formation_energy_eV_per_atom": -1.371, "structure_is_from": "Alexandria"}, {"formula": "YCu", "space_group": "Pnma", "share_of_atoms": 0.291, "formation_energy_eV_per_atom": -0.242, "structure_is_from": "the Materials Project"}, {"formula": "Y", "share_of_atoms": 0.273}], "energy_above_that_mixture_meV_per_atom": -5}, "notes_on_the_results": {"notes": ["Through its 1 to 3 Te, each Y shares a face with 0 to 1 Y, edges with 0 to 2 Y, and corners with 7 to 16 Y (Y–Te–Y 69 to 145°). That count leaves out Cu.", "The relaxed crystal is itself among the listed phases, one from Alexandria.", "The magnetic order is undecided, since the lowest states are too close to rank with confidence. DFT often gives a metal weak moments that the real one lacks, so this one's may not be real.", "In its magnetic order, a distortion shifts atoms by up to 0.01 Å, which is averaged out in the structure that is given."]}, "run_times": {"relaxation_and_ground_state": ["The learned potential PET-MAD, first guess at the structure, which DFT may not use (11 atoms): 16 s on 4 vCPUs (AMD EPYC).", "r²SCAN single point, 9 runs: from 10 s (11 atoms, 135 k-points, light settings) to 19 min (22 atoms, 80 k-points, spin-polarised, light settings) on 4 vCPUs, summing to 32 min.", "r²SCAN single point, 4 runs (spin-polarised): from 27 s (11 atoms, 135 k-points, light settings) to 75 s (22 atoms, 80 k-points, light settings) on 16 vCPUs (AMD EPYC), summing to 3.3 min.", "r²SCAN single point, 4 runs (22 atoms, spin-polarised): from 5 s to 9 s (both of those: 80 k-points, light settings) on one H100 GPU, summing to 32 s.", "r²SCAN relaxation (11 atoms, 144 k-points, spin-polarised, 5 steps): 3.0 min on 4 vCPUs (Intel Xeon).", "r²SCAN relaxation, 4 runs (22 atoms, spin-polarised): from 9 s (80 k-points, 5 steps) to 19 s (192 k-points, 3 steps) on one H100 GPU, summing to 57 s.", "r²SCAN single point with band energies (22 atoms, 192 k-points, bands at 131 k-points, spin-polarised): 5.3 min on 16 vCPUs (Intel Xeon).", "r²SCAN single point with density of states (22 atoms, 48 k-points, 384-point k-mesh for the density of states, spin-polarised): 7 s on one H100 GPU.", "r²SCAN+SOC single point with density of states (22 atoms, 48 k-points, 384-point k-mesh for the density of states): 74 s on one H100 GPU.", "Together these used 4.7 vCPU-hours and 2.8 min of an H100."]}}